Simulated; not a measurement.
{"formula": "NaMgP", "space_group": "P4/nmm", "property": "band gap", "method": {"name": "HSE06, without phonons or spin–orbit coupling, but for the values that name the coupling", "program": "dft", "known_error": "In our tests on 150 semiconductors to which it gave 1 to 4 eV, HSE06 missed the measured gap by 0.3 eV on average, and was up to about 1 eV too narrow in ionic ones."}, "caution": "The crystal's structure or ground state is in some doubt; see the notes after the results.", "structure": {"origin_choice": 2, "cell": {"a": 4.302, "c": 6.897}, "sites": [["Na", "2c", 0.25, 0.25, 0.3705], ["Mg", "2a", 0.75, 0.25, 0], ["P", "2c", 0.25, 0.25, 0.7898]], "relaxed_in": "r²SCAN", "starting_structure": "a calculated one, made by putting other elements into a structure from the Materials Project or the Crystallography Open Database and relaxing it with the learned potential PET-OMat"}, "values": {"band_gap_eV": 2.42, "gap_type": "direct", "valence_top_at": "Γ", "conduction_bottom_at": "Γ", "least_direct_gap_eV": 2.42, "band_gap_with_spin_orbit_eV": 2.41}, "ground_state": {"method": "r²SCAN", "program": "dft", "energy_above_hull_meV_per_atom": 5, "band_gap_eV": 2.3, "magnetic_order": "none"}, "notes_on_the_results": {"notes": ["The gap with spin–orbit coupling is HSE06's, less the 0.01 eV that the coupling takes from the gap in r²SCAN on this structure.", "The remaining notes are on the crystal's structure and ground state.", "The crystal lies 5 meV per atom above another structure of this formula, one from our own calculations in space group P4/nmm too but with its atoms arranged differently."]}, "run_times": {"this_property": ["HSE06 single point with band energies (6 atoms, 64 k-points, bands at 2 k-points): 7 s on 16 vCPUs (Intel Xeon).", "r²SCAN+SOC single point with band energies (6 atoms, 64 k-points, with a search for the band edges over many further k-points): 8 s on 16 vCPUs (Intel Xeon).", "Together these used 4.0 vCPU-minutes.", "Of these, the runs added for a study of the band edges with spin–orbit coupling (methods run: r²SCAN+SOC) used 2.1 vCPU-minutes.", "A calculation may also rest on runs that weren't added for it."]}}